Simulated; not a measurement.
{"material": "amorphous C₅₄Si₄₆ at 2.441 g/cm³", "family": "covalent amorphous films", "design": {"base": "Si", "second": "C", "second_percent": 54, "third": null, "third_percent": 0, "fourth": null, "fourth_percent": 0, "packing": 93}, "nominal_atomic_percent": {"C": 54.0, "Si": 46.0}, "method": "One cell of this glass, which learned potentials quenched from the melt and DFT then relaxed. One cell's values scatter about the glass's. Springs hindered gas molecules from forming while it was hot, and where there is Si they also hinder any O from bonding to C or H. The density is an input. So fast a quench leaves far more dangling bonds than a real film has, and the composition may really crystallise or unmix. VASP then calculated the cells in r²SCAN+rVV10 at one k-point, without spin. A cell counts as relaxed if no force is over 0.15 eV/Å. A learned potential proposes how the ions follow a strain or a field, and directions in which it slides are pinned. That can leave one cell's modulus a fifth too high. The moduli are Voigt's averages, an upper bound. Neighbours are counted within 0.4 Å of the sum of their covalent radii but not across four-membered rings, and their means are over the atoms other than hydrogen. The mean bond length averages each kind of bond's median, and leaves out bonds to hydrogen. The formation energy is from the elements' crystals and molecules, whose runs had their own cutoff and k-meshes, with no correction. The electrons' responses are plain r²SCAN's. The spectrum is of independent electrons on a finer mesh, with the empty bands raised by HSE06's shift. The index is at 633 nm, from ε∞ in a finite field, with that spectrum's dispersion. A defect's absorption can pull a cell's index below √ε∞.", "check_against_measurements": {"summary": "Against measurements on deposited films, at their measured densities, this method's mean error, and its root-mean-square error in a change, were: Young's modulus 15% high and 31% (9 cases, and 4 with no value); index 31% high and 76% (10 cases, and 7 with no value); dielectric constant κ 4% low and 23% (13 cases, and 1 with no value). Over amorphous materials of all sorts, they were 1% high and 2% for 50 bond lengths, and 1% high and 13% for 53 coordination numbers. The index did no better than predicting no change. No formation energy or thermal conductivity was compared.", "properties": {"Young's modulus": {"bar": "missed, with an error in a change of 31%, against a bar of 22% and 143% for predicting no change", "least_change_taken_as_resolved": "37%"}, "dielectric constant κ": {"bar": "missed, with an error in a change of 23%, against a bar of 15% and 40% for predicting no change", "least_change_taken_as_resolved": "27%"}, "mean bond length": {"bar": "missed, with an error in a change of 2.7% among films, against a bar of 2% and 22% for predicting no change", "least_change_taken_as_resolved": "4%"}, "mean coordination number": {"bar": "missed, with an error in a change of 13% (15% among films), against a bar of 10% and 69% for predicting no change", "least_change_taken_as_resolved": "17%"}}, "failed": {"refractive index": "an error in a change of 76%, against a bar of 3.5% and 18% for predicting no change"}}, "atoms_in_the_cell": {"C": 54, "Si": 46}, "density_g_per_cm3": 2.441, "youngs_modulus_gpa": 216.325, "mean_coordination": 3.78, "mean_bond_length_angstrom": 1.904, "formation_energy_ev_per_atom": 0.313, "pressure_gpa": -9.739, "bulk_modulus_gpa": 97.151, "shear_modulus_gpa": 95.813, "hse06_gap_between_levels_at_gamma_ev": 0.203, "failures": ["It gave no response to a field. Its gap in r²SCAN is under 0.25 eV, which is too narrow for a finite field."], "structure_from_the_learned_potential": {"cubic_cell_side_angstrom": 10.97, "positions_angstrom": {"C": [[4.21, 10.301, 5.325], [6.36, 5.102, 3.781], [8.822, 1.046, 6.03], [0.267, 5.082, 10.798], [7.164, 3.973, 3.523], [10.175, 9.918, 4.184], [10.486, 7.057, 4.581], [9.364, 3.037, 9.256], [6.95, 7.419, 8.099], [7.8, 0.803, 3.254], [5.188, 2.195, 2.123], [7.915, 5.753, 6.198], [3.998, 4.219, 6.854], [4.879, 2.074, 4.599], [4.194, 1.479, 3.235], [9.865, 7.827, 7.082], [1.011, 1.076, 3.859], [10.251, 0.054, 1.388], [5.347, 9.367, 2.583], [9.275, 3.217, 1.371], [2.468, 6.934, 3.543], [4.12, 6.559, 8.944], [5.372, 7.707, 2.804], [4.07, 9.199, 8.439], [2.297, 3.742, 4.33], [0.189, 4.818, 3.093], [8.271, 9.146, 1.674], [1.031, 5.01, 7.291], [10.737, 4.553, 6.527], [6.038, 7.937, 10.962], [8.89, 2.078, 6.674], [1.182, 7.407, 9.334], [7.716, 0.901, 0.213], [2.985, 4.704, 1.498], [0.178, 7.827, 1.652], [1.742, 6.25, 6.694], [8.492, 5.675, 10.054], [9.06, 7.061, 10.255], [2.587, 4.158, 9.591], [4.822, 1.332, 7.745], [7.902, 4.835, 7.205], [5.758, 4.043, 9.361], [6.32, 2.923, 10.181], [10.781, 2.043, 4.008], [4.649, 7.263, 5.925], [4.843, 0.089, 10.719], [3.357, 8.233, 0.596], [4.901, 4.994, 3.873], [1.728, 8.881, 5.993], [1.416, 2.368, 1.54], [2.158, 9.943, 2.84], [8.424, 6.32, 2.17], [4.309, 5.314, 0.828], [7.574, 8.28, 4.67]], "Si": [[2.048, 5.153, 3.059], [2.4, 2.194, 3.231], [2.317, 3.546, 7.736], [9.313, 3.61, 7.538], [6.491, 2.213, 3.521], [2.057, 8.234, 2.066], [1.192, 5.43, 9.186], [4.615, 4.039, 2.12], [6.662, 7.307, 6.188], [8.787, 1.341, 1.623], [5.487, 7.854, 9.105], [4.027, 3.756, 5.039], [0.411, 3.746, 4.817], [4.917, 9.476, 0.679], [10.035, 9.387, 2.268], [10.915, 7.036, 10.849], [9.743, 6.096, 5.993], [7.928, 2.222, 9.928], [7.063, 6.89, 3.392], [5.02, 3.127, 7.929], [5.824, 1.521, 0.357], [9.438, 8.492, 5.162], [3.699, 6.099, 7.105], [1.104, 10.22, 4.474], [0.801, 7.852, 7.446], [2.976, 7.934, 9.678], [1.799, 3.867, 0.341], [10.299, 6.482, 2.818], [4.227, 4.996, 9.943], [7.878, 7.607, 0.696], [9.593, 4.24, 10.579], [10.842, 3.127, 2.366], [1.395, 7.23, 5.062], [8.312, 4.471, 2.271], [8.691, 7.914, 8.584], [3.677, 8.963, 6.431], [7.159, 9.788, 3.085], [3.988, 10.449, 3.48], [8.749, 10.292, 0.112], [4.276, 6.822, 4.086], [7.154, 5.417, 8.798], [4.527, 10.939, 8.984], [4.777, 7.078, 1.085], [0.997, 0.514, 1.986], [4.658, 0.869, 5.994], [9.366, 0.7, 4.346]]}}, "structure_relaxed_by_dft": {"cubic_cell_side_angstrom": 10.97, "positions_angstrom": {"C": [[4.18, 10.298, 5.321], [6.368, 5.082, 3.785], [8.807, 1.041, 6.06], [0.281, 5.069, 10.824], [7.193, 3.967, 3.561], [10.173, 9.937, 4.182], [10.491, 7.069, 4.583], [9.445, 2.981, 9.238], [6.966, 7.466, 8.11], [7.798, 0.798, 3.263], [5.203, 2.198, 2.108], [7.91, 5.779, 6.186], [3.991, 4.215, 6.849], [4.876, 2.069, 4.599], [4.194, 1.475, 3.22], [9.859, 7.821, 7.096], [1.008, 1.081, 3.854], [10.253, 0.029, 1.355], [5.343, 9.361, 2.584], [9.265, 3.202, 1.379], [2.468, 6.941, 3.537], [4.121, 6.55, 8.942], [5.378, 7.715, 2.798], [4.061, 9.185, 8.437], [2.291, 3.742, 4.314], [0.168, 4.816, 3.087], [8.267, 9.148, 1.653], [1.012, 5.01, 7.289], [10.719, 4.556, 6.504], [6.038, 7.926, 10.962], [8.819, 2.113, 6.659], [1.168, 7.384, 9.344], [7.734, 0.885, 0.195], [2.987, 4.691, 1.496], [0.175, 7.833, 1.666], [1.753, 6.248, 6.699], [8.503, 5.621, 10.062], [9.045, 7.027, 10.266], [2.588, 4.139, 9.583], [4.744, 1.341, 7.744], [7.925, 4.891, 7.233], [5.769, 4.039, 9.341], [6.362, 2.907, 10.148], [10.769, 2.048, 4.011], [4.66, 7.264, 5.92], [4.866, 0.076, 10.719], [3.341, 8.222, 0.591], [4.898, 4.989, 3.858], [1.733, 8.872, 5.988], [1.414, 2.354, 1.53], [2.16, 9.955, 2.828], [8.423, 6.322, 2.178], [4.315, 5.302, 0.822], [7.574, 8.301, 4.662]], "Si": [[2.039, 5.16, 3.053], [2.392, 2.198, 3.216], [2.352, 3.645, 7.752], [9.313, 3.635, 7.53], [6.497, 2.206, 3.531], [2.055, 8.238, 2.065], [1.16, 5.435, 9.209], [4.615, 4.021, 2.11], [6.671, 7.327, 6.204], [8.777, 1.324, 1.629], [5.486, 7.855, 9.106], [4.02, 3.748, 5.017], [0.398, 3.771, 4.794], [4.923, 9.463, 0.678], [10.023, 9.379, 2.274], [10.896, 7.023, 10.878], [9.734, 6.124, 6.007], [7.966, 2.2, 9.899], [7.073, 6.914, 3.4], [5.018, 3.124, 7.939], [5.862, 1.518, 0.34], [9.448, 8.51, 5.174], [3.711, 6.12, 7.111], [1.103, 10.234, 4.465], [0.795, 7.847, 7.446], [2.974, 7.918, 9.674], [1.793, 3.851, 0.34], [10.298, 6.5, 2.824], [4.24, 4.986, 9.938], [7.864, 7.594, 0.705], [9.606, 4.194, 10.591], [10.844, 3.117, 2.352], [1.391, 7.231, 5.056], [8.368, 4.483, 2.318], [8.703, 8.031, 8.656], [3.673, 8.949, 6.436], [7.16, 9.804, 3.075], [3.98, 10.442, 3.467], [8.742, 10.269, 0.088], [4.277, 6.822, 4.08], [7.135, 5.433, 8.812], [4.534, 10.923, 8.988], [4.767, 7.072, 1.081], [0.992, 0.493, 1.98], [4.627, 0.864, 5.989], [9.361, 0.714, 4.369]]}}, "run_times": ["melt and quenches on learned NEPs in LAMMPS, and an anneal on PET-MAD-S 1.6, 6 runs (100 atoms): 3,160 to 5,399 s each on 4 vCPUs (AMD EPYC, Intel Xeon).", "r²SCAN+rVV10 relaxation in VASP, 6 runs (100 atoms): 525 to 880 s each on 16 vCPUs (AMD EPYC).", "r²SCAN response to a field in VASP, 3 runs (100 atoms): 2,096 to 2,686 s each on 16 vCPUs (AMD EPYC).", "r²SCAN+rVV10 force constants in VASP, 3 runs (100 atoms): 685 to 815 s each on 16 vCPUs (AMD EPYC).", "r²SCAN+rVV10 elastic constants in VASP, 6 runs (100 atoms): 644 to 1,517 s each on 16 vCPUs (AMD EPYC, Intel Xeon).", "HSE06 levels in VASP, 4 runs (100 atoms): 74 to 810 s each on 16 vCPUs (AMD EPYC, Intel Xeon).", "r²SCAN optical spectrum in VASP, 4 runs (100 atoms): 408 to 867 s each on 16 vCPUs (AMD EPYC).", "r²SCAN response to a field in VASP (again, by damped steps, as the Born charges had missed their sum rule) (100 atoms): 2,747 s on 16 vCPUs (Intel Xeon).", "r²SCAN response to a field in VASP, with no result: 120 s on 16 vCPUs (AMD EPYC)."]}